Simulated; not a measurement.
{"formula": "InAl3Sb4", "space_group": "P-43m", "property": "core-level binding energy in X-ray photoemission", "of": {"line": "Sb 3d5/2"}, "method": {"name": "HSE06 without the valence electrons' spin–orbit coupling, with a core electron taken out of one atom in a supercell of 32 atoms, and the valence electrons relaxed (ΔSCF)", "program": "dft", "known_error": "In our tests without moments, this calculation in HSE06 put 15 measured lines of elements past Ti too low by 0.4 to 2.8 eV, so only differences between one element's crystals should be set against measurements."}, "notes": ["The hole leaves the supercell charged. The DFT code adds 0.19 eV for its periodic images, with the electrons' permittivity of 11.0 that it gives in r²SCAN.", "Counted from the valence band's top, an energy tells as much of that top as of the atom's charge, and a spectrum that is counted from the Fermi level would lie higher.", "If the valence band's top is mainly of the p states of Sb, spin–orbit coupling would raise it, and the energy with it, by tenths of an eV.", "The energies are the calculation's own, with no measured line to set their scale. In the supercell, the DFT code's search for a lower state of the electrons was off. Satellites, vibrations and surfaces are left out.", "The remaining notes are on the crystal's structure and ground state.", "Without spin–orbit coupling, a narrow gap in r²SCAN+rVV10 of a compound of Sb, Te, Hg or Tl can be too wide as well as too narrow.", "With spin–orbit coupling a gap in r²SCAN+rVV10 is usually too narrow, so it needn't be nearer the real one than the gap without."], "structure": {"cell": {"a": 6.245}, "sites": [["In", "1a", 0, 0, 0], ["Al", "3c", 0, 0.5, 0.5], ["Sb", "4e", 0.2582, 0.2582, 0.2582]], "relaxed_in": "r²SCAN+rVV10", "starting_structure": "an ordered model of a disordered alloy, made by putting other elements into a structure from the Materials Project or the Crystallography Open Database and relaxing it with the learned potential PET-OMat"}, "values": {"binding_energy_from_the_valence_band_top_eV": 524.61, "counted_from": "the valence band's top"}, "ground_state": {"method": "r²SCAN+rVV10", "program": "dft", "energy_above_hull_meV_per_atom": 6, "magnetic_order": "none"}, "notes_on_the_results": {"notes": ["The same calculation in plain r²SCAN gives 527.35 eV. Part of that difference is the core's own, and alike in all of the element's crystals."]}, "run_times": {"this_property": ["HSE06 single point (8 atoms, 32 k-points): 12 s on 16 vCPUs (AMD EPYC).", "r²SCAN DFPT permittivity and Born charges with their ground state (8 atoms, 128 k-points, 128-point k-mesh for the density and further k-points of its own for the field's response): 10 s on 16 vCPUs (AMD EPYC).", "pydefect, image-charge correction: 2 s on 4 vCPUs (Intel Xeon).", "HSE06 ΔSCF core-level binding energy from a ground state and a spin-polarised core-hole run (32 atoms, 2×2×2 k-mesh): 4.8 min on 32 vCPUs (AMD EPYC).", "r²SCAN+rVV10 single point (8 atoms, 32 k-points): 6 s on 4 vCPUs (AMD EPYC).", "r²SCAN single point (8 atoms, 32 k-points): 6 s on 4 vCPUs (AMD EPYC).", "r²SCAN ΔSCF core-level binding energy from a ground state and a spin-polarised core-hole run (32 atoms, 2×2×2 k-mesh): 20 s on 16 vCPUs (AMD EPYC).", "Together these used 2.7 vCPU-hours."]}}